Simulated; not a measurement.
{"material": "amorphous Sn₇₄Zn₁₇Ge₉ oxide", "family": "amorphous oxide semiconductors", "design": {"base": "Sn", "second": "Zn", "second_percent": 17, "third": "Ge", "third_percent": 9, "fourth": null, "fourth_percent": 0}, "nominal_atomic_percent": {"Ge": 3.18, "O": 64.66, "Sn": 26.15, "Zn": 6.01}, "method": "One cell of this glass, which learned potentials quenched from the melt and DFT then relaxed. One cell's values scatter about the glass's. Springs kept the hot anions from pairing. So fast a quench leaves more disorder than a real glass has, and the composition may really crystallise or unmix. VASP then calculated the cells in r²SCAN+rVV10 at one k-point, without spin. A cell counts as relaxed if no force is over 0.15 eV/Å. A learned potential proposes how the ions follow a strain or a field, and directions in which it slides are pinned. That can leave one cell's modulus a fifth too high. The moduli are Voigt's averages, an upper bound. Neighbours are counted within 1.32 times the cation's usual distance to its three nearest anions, and their means are over the cations. The mean bond length averages each kind of bond's median. The formation energy is from the elements' crystals and molecules, whose runs had their own cutoff and k-meshes, with no correction. The electrons' responses are plain r²SCAN's. ε∞ is from our DFT code, by perturbation theory on a 3×3×3 mesh, with the cells as VASP had relaxed them. The ions' part of κ is VASP's, with Born charges from a finite field at one k-point. The spectrum is VASP's, of independent electrons on a 3×3×3 mesh, with the empty bands raised by HSE06's shift. Tauc's line is fitted where α is 30,000 to 200,000 per cm, and no gap is given where it ends well below the cells' lowest transitions. The index is at 633 nm, from our DFT code's ε∞, with that spectrum's dispersion.", "check_against_measurements": {"summary": "Against measurements on dense films and bulk glasses of oxides and oxynitrides, this method's mean error, and its root-mean-square error in a change, were: density 1% low and 5% (45 cases); Young's modulus 18% low and 21% (29 cases); index 1% high and 3% (34 cases); dielectric constant κ 3% low and 37% (76 cases); Tauc gap 13% low and 23% (31 cases, and 1 with no value). Over amorphous materials of all sorts, they were 1% high and 2% for 50 bond lengths, and 1% high and 13% for 53 coordination numbers. No formation energy or thermal conductivity was compared. Those cases had ε∞ from VASP's finite field at one k-point, so the index and κ with our DFT code's ε∞ haven't been compared with measurements.", "properties": {"density": {"bar": "met", "least_change_taken_as_resolved": "12%"}, "Young's modulus": {"bar": "missed, with an error in a change of 21% (23% among films), against a bar of 11% and 64% for predicting no change", "least_change_taken_as_resolved": "26%"}, "refractive index": {"bar": "missed, with an error in a change of 4.1% among films, against a bar of 3.5% and 19% for predicting no change", "least_change_taken_as_resolved": "7%"}, "dielectric constant κ": {"bar": "missed, with an error in a change of 37% (45% among films), against a bar of 15% and 90% for predicting no change", "least_change_taken_as_resolved": "57%"}, "mean bond length": {"bar": "missed, with an error in a change of 2.7% among films, against a bar of 2% and 22% for predicting no change", "least_change_taken_as_resolved": "4%"}, "mean coordination number": {"bar": "missed, with an error in a change of 13% (15% among films), against a bar of 10% and 69% for predicting no change", "least_change_taken_as_resolved": "17%"}}}, "atoms_in_the_cell": {"Ge": 3, "O": 64, "Sn": 26, "Zn": 6}, "density_g_per_cm3": 6.235, "youngs_modulus_gpa": 112.966, "mean_coordination": 5.629, "mean_bond_length_angstrom": 2.053, "formation_energy_ev_per_atom": -1.702, "static_dielectric_constant": 13.826, "refractive_index": 2.107, "bulk_modulus_gpa": 101.593, "shear_modulus_gpa": 42.964, "electronic_dielectric_constant": 4.211, "hse06_gap_between_levels_at_gamma_ev": 2.157, "failures": [], "structure_from_the_learned_potential": {"cubic_cell_side_angstrom": 10.838, "positions_angstrom": {"Ge": [[6.538, 10.663, 5.149], [2.216, 2.772, 4.542], [6.52, 8.126, 7.192]], "O": [[3.328, 1.777, 5.323], [9.955, 0.514, 0.539], [7.704, 3.958, 2.341], [5.166, 2.423, 3.185], [8.038, 6.191, 4.422], [2.476, 6.574, 2.44], [8.789, 3.559, 4.591], [10.236, 1.241, 3.061], [3.737, 4.343, 1.305], [6.28, 6.685, 0.849], [7.994, 7.043, 7.255], [10.163, 8.003, 6.084], [5.206, 5.981, 3.327], [1.938, 9.583, 6.789], [8.851, 5.805, 1.074], [4.744, 0.413, 1.177], [7.785, 1.06, 4.556], [9.123, 1.863, 6.937], [9.776, 9.748, 4.135], [2.646, 4.69, 9.262], [5.848, 4.745, 9.737], [7.587, 3.955, 7.747], [4.389, 8.735, 1.412], [3.034, 1.796, 0.075], [10.761, 4.183, 2.324], [4.243, 4.518, 6.937], [10.272, 6.937, 3.322], [6.181, 4.106, 5.199], [1.693, 8.359, 0.302], [10.221, 10.271, 8.389], [0.615, 3.04, 5.16], [5.49, 10.257, 3.852], [2.064, 2.529, 2.708], [0.939, 5.76, 0.585], [10.195, 8.867, 1.301], [5.015, 9.233, 6.838], [9.236, 7.933, 9.749], [0.713, 7.745, 8.745], [0.754, 3.048, 0.222], [6.969, 9.292, 0.286], [2.695, 1.546, 7.995], [5.894, 6.603, 6.16], [3.866, 6.665, 10.53], [5.72, 7.312, 8.61], [7.14, 9.588, 8.152], [5.976, 0.806, 6.485], [1.657, 8.919, 3.757], [9.616, 5.183, 6.723], [7.334, 1.076, 9.269], [6.315, 2.78, 0.428], [1.77, 10.662, 1.667], [7.362, 9.098, 5.617], [8.785, 3.245, 10.082], [3.152, 6.991, 5.266], [10.384, 5.174, 9.118], [5.024, 2.056, 8.564], [2.79, 4.436, 4.198], [0.376, 2.402, 8.468], [4.366, 9.846, 9.545], [1.513, 10.569, 9.742], [7.838, 8.806, 2.74], [3.041, 6.934, 8.145], [0.291, 0.433, 5.885], [7.542, 0.614, 1.913]], "Sn": [[4.45, 5.467, 5.073], [8.737, 8.054, 4.457], [6.633, 3.013, 9.251], [7.548, 5.274, 6.188], [4.429, 6.672, 1.678], [5.594, 0.068, 8.362], [9.852, 1.843, 5.028], [1.044, 0.455, 7.815], [10.765, 9.276, 10.127], [2.122, 2.816, 9.462], [4.537, 2.429, 1.33], [0.739, 1.473, 1.516], [6.066, 9.922, 1.968], [3.145, 10.289, 0.278], [3.356, 8.219, 6.711], [9.852, 6.947, 7.981], [4.512, 5.639, 8.641], [9.615, 3.554, 8.008], [0.946, 7.903, 2.231], [1.952, 6.634, 9.902], [6.949, 2.845, 3.814], [0.581, 9.377, 5.285], [10.151, 4.556, 0.197], [1.966, 4.621, 2.217], [9.197, 10.397, 2.294], [9.186, 5.138, 3.117]], "Zn": [[8.123, 1.44, 0.244], [8.543, 0.202, 7.97], [6.815, 4.85, 0.839], [4.194, 2.492, 6.832], [8.104, 7.677, 0.585], [5.579, 8.247, 10.266]]}}, "structure_relaxed_by_dft": {"cubic_cell_side_angstrom": 10.793, "positions_angstrom": {"Ge": [[6.479, 10.623, 5.159], [2.22, 2.729, 4.518], [6.495, 8.098, 7.161]], "O": [[3.311, 1.696, 5.29], [9.913, 0.481, 0.501], [7.693, 3.926, 2.306], [5.115, 2.423, 3.189], [7.986, 6.174, 4.392], [2.463, 6.554, 2.444], [8.759, 3.555, 4.569], [10.194, 1.247, 3.021], [3.712, 4.335, 1.286], [6.272, 6.69, 0.863], [7.961, 7.002, 7.221], [10.118, 7.972, 6.067], [5.201, 5.93, 3.306], [1.928, 9.537, 6.778], [8.827, 5.799, 1.077], [4.705, 0.405, 1.167], [7.749, 1.038, 4.559], [9.084, 1.848, 6.895], [9.745, 9.714, 4.111], [2.657, 4.671, 9.223], [5.858, 4.766, 9.702], [7.549, 3.921, 7.704], [4.356, 8.697, 1.446], [2.962, 1.771, 0.103], [10.726, 4.169, 2.325], [4.229, 4.468, 6.905], [10.243, 6.914, 3.324], [6.161, 4.062, 5.162], [1.705, 8.329, 0.303], [10.182, 10.222, 8.324], [0.621, 3.034, 5.133], [5.432, 10.208, 3.86], [2.075, 2.503, 2.677], [0.949, 5.73, 0.567], [10.141, 8.814, 1.298], [4.995, 9.21, 6.792], [9.188, 7.91, 9.697], [0.712, 7.715, 8.708], [0.728, 3.029, 0.195], [6.939, 9.305, 0.285], [2.716, 1.513, 7.953], [5.853, 6.565, 6.136], [3.865, 6.65, 10.487], [5.705, 7.285, 8.577], [7.105, 9.565, 8.123], [5.91, 0.834, 6.489], [1.683, 8.893, 3.771], [9.588, 5.152, 6.664], [7.306, 1.083, 9.232], [6.254, 2.768, 0.443], [1.737, 10.576, 1.691], [7.327, 9.06, 5.606], [8.74, 3.226, 10.05], [3.122, 6.939, 5.224], [10.317, 5.158, 9.069], [4.979, 2.07, 8.587], [2.792, 4.399, 4.18], [0.396, 2.406, 8.394], [4.323, 9.787, 9.506], [1.504, 10.534, 9.715], [7.784, 8.782, 2.737], [3.037, 6.92, 8.091], [0.312, 0.447, 5.842], [7.498, 0.654, 1.942]], "Sn": [[4.433, 5.424, 5.048], [8.694, 8.028, 4.442], [6.609, 3.016, 9.236], [7.515, 5.235, 6.151], [4.414, 6.637, 1.675], [5.564, 0.086, 8.381], [9.819, 1.838, 4.992], [1.053, 0.451, 7.776], [10.701, 9.261, 10.083], [2.134, 2.798, 9.402], [4.478, 2.413, 1.338], [0.756, 1.454, 1.475], [6.029, 9.892, 1.98], [3.114, 10.188, 0.301], [3.35, 8.19, 6.641], [9.817, 6.917, 7.941], [4.506, 5.619, 8.584], [9.575, 3.534, 7.956], [0.958, 7.902, 2.236], [1.961, 6.617, 9.851], [6.926, 2.803, 3.767], [0.578, 9.345, 5.275], [10.104, 4.542, 0.191], [1.957, 4.608, 2.219], [9.151, 10.362, 2.276], [9.152, 5.123, 3.106]], "Zn": [[8.08, 1.43, 0.248], [8.505, 0.201, 7.922], [6.779, 4.844, 0.833], [4.235, 2.44, 6.77], [8.078, 7.667, 0.581], [5.566, 8.203, 10.235]]}}, "run_times": ["r²SCAN response to a field in our DFT code, 4 runs (99 atoms): 25 to 37 s each on one H100."]}